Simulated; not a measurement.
{"formula": "C9H18S2Te", "space_group": "P2_1", "property": "orbital make-up of the electronic states", "method": {"name": "r²SCAN+rVV10, with Löwdin's projections of the states", "program": "our DFT code", "known_error": "In our tests on 61 crystals, our DFT code and VASP agreed within 0.05 eV on a centre and 1 point on a share nine times in ten, but another choice of orbitals often changes a share by 10 to 60% of itself, and typically moves a centre by 0.1 eV, or by 0.3 for an early metal's d and 0.7 for a metal's p."}, "notes": ["Our DFT code projects the states on free atoms' orbitals, made orthogonal by Löwdin's method, and our own script averages over energy, so counts and shares are approximate.", "A shell's centre is the mean energy of the middle 80% of its filled states, over all its element's atoms, and its marks are the means around their 10% and 90% points. Its count includes its share of the bonds, so a formally empty shell has one too.", "Energies are from the valence-band top, and states are counted down to −12 eV, or −17 for C 2p, Te 5s, Te 5p and S 3p. A shell may have gaps between its marks, so its centre is a mean and needn't be a level. Weight in a distant band can pull a mark far out, and the centre too.", "The shares of the highest filled and the lowest empty state are means over any states that are degenerate with them. Those within 0.3 eV can differ, since a flatter band nearby can outweigh that state.", "The rest of the states lies in shells that aren't named, such as most elements' outer s, or in no orbital, as between the atoms.", "These states are calculated without spin–orbit coupling, which would split Te 5p.", "The remaining notes are on the crystal's structure and ground state.", "In a crystal of molecules, the gap in r²SCAN+rVV10 was typically 35 to 45% narrower than by G₀W₀ in our tests."], "structure": {"cell": {"a": 7.687, "b": 5.427, "c": 13.693, "beta": 94.34}, "sites": [["C", "2a", 0.0027, 0, 0.3649], ["C", "2a", 0.0267, 0.6839, 0.2284], ["C", "2a", 0.0735, 0.2705, 0.6862], ["C", "2a", 0.2636, 0.8415, 0.059], ["C", "2a", 0.3023, 0.2311, 0.4501], ["C", "2a", 0.3778, 0.326, 0.3574], ["C", "2a", 0.4182, 0.9149, 0.1288], ["C", "2a", 0.4467, 0.1917, 0.1329], ["C", "2a", 0.4561, 0.6943, 0.6658], ["H", "2a", 0.0297, 0.1394, 0.3103], ["H", "2a", 0.0214, 0.0069, 0.7999], ["H", "2a", 0.0783, 0.1196, 0.6328], ["H", "2a", 0.0868, 0.5798, 0.5856], ["H", "2a", 0.1657, 0.6682, 0.25], ["H", "2a", 0.2092, 0.3087, 0.7117], ["H", "2a", 0.2023, 0.3566, 0.4735], ["H", "2a", 0.2592, 0.643, 0.0466], ["H", "2a", 0.2659, 0.9322, 0.9878], ["H", "2a", 0.2788, 0.306, 0.2964], ["H", "2a", 0.3267, 0.2867, 0.149], ["H", "2a", 0.3499, 0.7384, 0.6109], ["H", "2a", 0.4033, 0.2162, 0.5107], ["H", "2a", 0.4009, 0.8427, 0.2021], ["H", "2a", 0.4033, 0.5238, 0.3652], ["H", "2a", 0.4821, 0.26, 0.062], ["H", "2a", 0.4629, 0.3261, 0.8938], ["H", "2a", 0.4742, 0.4943, 0.6653], ["Te", "2a", 0.0103, 0.9422, 0.1064], ["S", "2a", 0.2059, 0.9263, 0.4359], ["S", "2a", 0.3753, 0.7883, 0.7812]], "relaxed_in": "r²SCAN+rVV10", "starting_structure": "a measured one from the Crystallography Open Database"}, "values": {"filled_shells": {"C 2p": {"electrons_per_atom": 3.3, "centre_eV": -5.98, "lower_mark_eV": null, "upper_mark_eV": -3.2}, "H 1s": {"electrons_per_atom": 0.7, "centre_eV": -6.01, "lower_mark_eV": -10.5, "upper_mark_eV": -3.2}, "Te 5s": {"electrons_per_atom": 1.8, "centre_eV": -9.91, "lower_mark_eV": -13.3, "upper_mark_eV": -4.9}, "Te 5p": {"electrons_per_atom": 3.9, "centre_eV": -1.67, "lower_mark_eV": -5.7, "upper_mark_eV": -0.1}, "S 3p": {"electrons_per_atom": 4.2, "centre_eV": -3.04, "lower_mark_eV": -8.3, "upper_mark_eV": -0.7}}, "shares_within_0.3_eV_of_the_valence_band_top_percent": {"Te 5p": 82, "C 2p": 6, "S 3p": 6, "H 1s": 3, "Te 5s": 1, "the rest": 2}, "shares_within_0.3_eV_of_the_conduction_band_bottom_percent": {"Te 5p": 37, "C 2p": 24, "H 1s": 7, "S 3p": 5, "Te 5s": 1, "the rest": 26}, "shares_of_the_highest_filled_state_percent": {"Te 5p": 81, "S 3p": 7, "C 2p": 7, "H 1s": 3, "Te 5s": 1, "the rest": 2}, "shares_of_the_lowest_empty_state_percent": {"Te 5p": 43, "C 2p": 26, "H 1s": 6, "S 3p": 2, "the rest": 23}}, "ground_state": {"method": "r²SCAN+rVV10", "program": "our DFT code", "energy_above_hull_meV_per_atom": 97, "magnetic_order": "none"}, "notes_on_the_results": {"notes": ["Part of C 2p lies far down, among the s bands, which pull its lower mark down to −10.8 eV, so that isn't given as a value."]}, "run_times": {"this_property": ["Our DFT code, r²SCAN+rVV10 single point with density of states (60 atoms, 60 k-points, 320-point k-mesh for the density of states): 4.1 min on 16 vCPUs (Intel Xeon)."]}}